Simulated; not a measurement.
{"formula": "Y7Ni2S2", "space_group": "Imm2", "property": "relaxed structure and formation energy", "method": {"name": "r²SCAN", "program": "dft", "known_error": "On alloys and other crystals with few anions or none in our tests, it missed measured formation enthalpies by 0.05 eV per atom and volumes by 1.5% on average. Its competing phases and elements may have used any of our builds. Put on one zero, their energies agreed within 0.13 meV per atom in nine of ten, but about one magnetic run in fifty ended in another state."}, "notes": ["A learned potential took the relaxation's first steps, and DFT finished it. No distortion of lower symmetry was looked for, except any that an order of spins or orbitals brings, so the crystal may be unstable against one.", "The hull is built from a list of measured and predicted phases of these elements, in the same method. Most of those were relaxed by a learned potential and then loosely by DFT, which in a few left the potential's cell as it was.", "In our tests the cohesive energies of 22 transition metals missed by 0.4 eV per atom on average, and a compound carries its elements' errors in proportion.", "The states at the Fermi level are averaged over about 0.1 eV.", "A label such as Y1 counts that element's sites, in the structure's order.", "Our list of phases has no other structure of this formula, so none was compared."], "caution": "Some of these results are doubtful; see the notes after them.", "values": {"formation_energy_eV_per_atom": -0.916, "energy_above_hull_meV_per_atom": 65, "cohesive_energy_eV_per_atom": 4.92, "band_gap_eV": 0.0, "states_at_fermi_level_per_eV_per_atom": 0.63, "unenhanced_sommerfeld_coefficient_mJ_per_K2_per_mol_of_atoms": 1.49, "density_g_per_cm3": 5.1, "volume_Å3_per_atom": 23.78, "magnetic_order": "ferromagnetic", "kind_of_order_is_decided_in_this_method": false, "net_moment_μB_per_formula_unit": 1.47, "dimensions_of_bonding": 3, "is_polar": true, "nearest_neighbours_Å": {"Y–Ni": 2.76, "Y–S": 2.88}, "neighbours": {"Y1": "3 S (2 at 2.91 and 1 at 3.46 Å, the nearest two 80° apart), 10 Y (4 at 3.49, 4 at 3.65 and 2 at 3.74 Å) and 2 Ni at 3.74 Å", "Y2": "2 Ni at 2.81 Å, 3 S (1 at 2.88 and 2 at 2.94 Å) and 4 Y (1 at 3.45, 2 at 3.50 and 1 at 3.57 Å)", "Y3": "3 Ni (2 at 2.76 and 1 at 3.00 Å), 1 S at 3.14 Å and 8 Y at 3.41 to 3.56 Å", "Y4": "2 Ni at 2.87 Å, 2 S at 2.89 Å and 9 Y at 3.41 to 3.78 Å [1 more Ni at 3.76 Å]", "Ni": "7 Y at 2.76 to 3.00 Å", "S1": "7 Y (2 at 2.88, 4 at 2.89 and 1 at 3.46 Å)", "S2": "8 Y (2 at 2.91, 4 at 2.94 and 2 at 3.14 Å)"}, "shortest_distances_of_other_pairs_Å": {"Ni–Ni": 3.74}, "lowest_mixture_of_other_formulas": [{"formula": "Y3Ni", "space_group": "Pnma", "share_of_atoms": 0.545, "formation_energy_eV_per_atom": -0.206, "structure_is_from": "the Materials Project"}, {"formula": "Y6NiS5", "space_group": "C2/m", "share_of_atoms": 0.436, "formation_energy_eV_per_atom": -1.974, "structure_is_from": "Alexandria"}, {"formula": "YNi", "space_group": "Pnma", "share_of_atoms": 0.018, "formation_energy_eV_per_atom": -0.374, "structure_is_from": "the Materials Project"}], "energy_above_that_mixture_meV_per_atom": 65}, "structure": {"cell": {"a": 3.743, "b": 14.96, "c": 9.345}, "sites": [["Y", "2a", 0, 0, 0], ["Y", "4d", 0, 0.1193, 0.3878], ["Y", "4d", 0, 0.3115, 0.5915], ["Y", "4d", 0, 0.3689, 0.2383], ["Ni", "4d", 0, 0.241, 0.8918], ["S", "2a", 0, 0, 0.6299], ["S", "2b", 0, 0.5, 0.7386]], "relaxed_in": "r²SCAN", "before_relaxation": {"source": "a calculated one from the Open Quantum Materials Database", "space_group": "Imm2", "cell": {"a": 3.772, "b": 14.924, "c": 9.204}, "sites": [["Y", "2a", 0, 0, 0], ["Y", "4d", 0, 0.118, 0.3979], ["Y", "4d", 0, 0.3141, 0.6045], ["Y", "4d", 0, 0.3673, 0.2438], ["Ni", "4d", 0, 0.2406, 0.9062], ["S", "2a", 0, 0, 0.6505], ["S", "2b", 0, 0.5, 0.7428]]}}, "notes_on_the_results": {"notes": ["Through its 1 to 3 S, each Y shares a face with 0 to 1 Y, edges with 0 to 2 Y, and corners with 7 to 16 Y (Y–S–Y 70 to 142°). That count leaves out Ni.", "The formation energy is relative to hcp Y (ferromagnetic in r²SCAN, unlike the real metal; the moments lower that metal by about 40 meV per Y atom), ferromagnetic fcc Ni and orthorhombic S₈.", "The magnetic order is undecided, since the lowest states are too close to rank with confidence. DFT often gives a metal weak moments that the real one lacks, so this one's may not be real."]}, "run_times": {"relaxation_and_ground_state": ["The learned potential PET-OMat, first guess at the structure, which DFT may not use (11 atoms): 8 s on 4 vCPUs (AMD EPYC).", "r²SCAN single point, 2 runs (11 atoms): 21 s (216 k-points, light settings) and 24 s (40 k-points, spin-polarised) on 4 vCPUs (AMD EPYC).", "r²SCAN single point, 11 runs: from 13 s (11 atoms, 400 k-points) to 2.5 min (22 atoms, 120 k-points, spin-polarised, light settings) on 16 vCPUs (AMD EPYC), summing to 8.2 min.", "r²SCAN relaxation, 2 runs (11 atoms, 160 k-points): 16 s (5 steps) and 59 s (spin-polarised, 7 steps) on 16 vCPUs (AMD EPYC).", "r²SCAN single point with band energies (11 atoms, 432 k-points, bands at 160 k-points, spin-polarised): 72 s on 16 vCPUs (AMD EPYC).", "Together these used 2.9 vCPU-hours."]}}